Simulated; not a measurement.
{"formula": "Ti2NbGe", "space_group": "P4/mmm", "property": "relaxed structure and formation energy", "method": {"name": "r²SCAN", "program": "dft", "known_error": "On alloys and other crystals with few anions or none in our tests, it missed measured formation enthalpies by 0.05 eV per atom and volumes by 1.5% on average. Its competing phases and elements may have used any of our builds. Put on one zero, their energies agreed within 0.13 meV per atom in nine of ten, but about one magnetic run in fifty ended in another state."}, "notes": ["A learned potential took the relaxation's first steps, and DFT finished it. No distortion of lower symmetry was looked for, except any that an order of spins or orbitals brings, so the crystal may be unstable against one.", "The hull is built from a list of measured and predicted phases of these elements, in the same method. Most of those were relaxed by a learned potential and then loosely by DFT, which in a few left the potential's cell as it was.", "In our tests the cohesive energies of 22 transition metals missed by 0.4 eV per atom on average, and a compound carries its elements' errors in proportion.", "The states at the Fermi level are averaged over about 0.1 eV.", "The formation energy is relative to ω-Ti (lower in r²SCAN than its usual form), bcc Nb and diamond Ge.", "Our list of phases has no other structure of this formula, so none was compared."], "values": {"formation_energy_eV_per_atom": -0.41, "energy_above_hull_meV_per_atom": 93, "cohesive_energy_eV_per_atom": 5.33, "band_gap_eV": 0.0, "states_at_fermi_level_per_eV_per_atom": 0.77, "unenhanced_sommerfeld_coefficient_mJ_per_K2_per_mol_of_atoms": 1.82, "density_g_per_cm3": 6.63, "volume_Å3_per_atom": 16.37, "magnetic_order": "none", "dimensions_of_bonding": 3, "is_polar": false, "nearest_neighbours_Å": {"Ti–Ge": 2.76, "Ti–Nb": 2.81}, "neighbours": {"Ti": "4 Ge at 2.76 Å, 4 Nb at 2.81 Å and 6 Ti (1 at 2.82, 1 at 3.02 and 4 at 3.35 Å)", "Nb": "8 Ti at 2.81 Å, 2 Ge at 2.92 Å and 4 Nb at 3.35 Å", "Ge": "8 Ti at 2.76 Å and 2 Nb at 2.92 Å"}, "shortest_distances_of_other_pairs_Å": {"Ge–Ge": 3.35}, "lowest_mixture_of_other_formulas": [{"formula": "Ti2Ge", "space_group": "P-62m", "share_of_atoms": 0.75, "formation_energy_eV_per_atom": -0.67, "structure_is_from": "Alexandria"}, {"formula": "Nb", "share_of_atoms": 0.25}], "energy_above_that_mixture_meV_per_atom": 93}, "structure": {"cell": {"a": 3.348, "c": 5.841}, "sites": [["Ti", "2g", 0, 0, 0.2582], ["Nb", "1c", 0.5, 0.5, 0], ["Ge", "1d", 0.5, 0.5, 0.5]], "relaxed_in": "r²SCAN", "before_relaxation": {"source": "a calculated one from the Alexandria database", "space_group": "P4/mmm", "cell": {"a": 3.363, "c": 5.857}, "sites": [["Ti", "2g", 0, 0, 0.2577], ["Nb", "1c", 0.5, 0.5, 0], ["Ge", "1d", 0.5, 0.5, 0.5]]}}, "notes_on_the_results": {"notes": ["No lower state came from starting with parallel or opposed spins."]}, "run_times": {"relaxation_and_ground_state": ["The learned potential PET-MAD, first guess at the structure, which DFT may not use (4 atoms): 12 s on 4 vCPUs (Intel Xeon).", "r²SCAN single point, 16 runs: from 6 s (4 atoms, 486 k-points, light settings) to 26 s (8 atoms, 243 k-points, spin-polarised, light settings) on 4 vCPUs (Intel Xeon), summing to 3.8 min.", "r²SCAN relaxation (4 atoms, 576 k-points, 5 steps): 13 s on 4 vCPUs (Intel Xeon).", "r²SCAN relaxation (4 atoms, 3,136 k-points, 5 steps): 17 s on 16 vCPUs (Intel Xeon).", "r²SCAN single point with band energies (4 atoms, 648 k-points, bands at 288 k-points): 6 s on 4 vCPUs (AMD EPYC).", "Together these used 22 vCPU-minutes."]}}